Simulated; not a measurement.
{"formula": "SrPd4B", "space_group": "Pnma", "property": "plasma frequency and Fermi velocity", "method": {"name": "r²SCAN", "program": "The DFT code and BoltzTraP2 26.3.1", "known_error": "In our tests on 28 metals, its plasma frequencies missed the measured ones by 13% in the median and were mostly too high, most of all in the magnets Fe and FeSn, at 1.7 and 2.6 times the measured."}, "notes": ["BoltzTraP2 interpolated the bands from 4216 irreducible k-points. The sums over the Fermi surface are at 300 K, without spin–orbit coupling. The plasma frequency is Drude's, unscreened. All electrons are taken to have one mean free path λ, which isn't calculated. Correlations that make electrons heavier are left out."], "structure": {"cell": {"a": 6.091, "b": 5.53, "c": 11.9}, "sites": [["Sr", "4c", 0.1899, 0.25, 0.1607], ["Pd", "4c", 0.113, 0.25, 0.7336], ["Pd", "4c", 0.4381, 0.25, 0.5586], ["Pd", "8d", 0.1646, 0.5028, 0.4147], ["B", "4c", 0.099, 0.25, 0.5526]], "relaxed_in": "r²SCAN", "starting_structure": "a calculated one from the Materials Project"}, "values": {"plasma_frequency_eV": 3.26, "rms_fermi_velocity_1e5_m_per_s": 5.1, "resistivity_times_mean_free_path_1e-16_ohm_m2": 24.6, "lowest_plasma_frequency_eV": 2.45, "highest_plasma_frequency_eV": 4.15, "resistivity_times_mean_free_path_along_best_axis_1e-16_ohm_m2": 16.0, "resistivity_times_mean_free_path_along_worst_axis_1e-16_ohm_m2": 41.7}, "ground_state": {"method": "r²SCAN", "program": "dft", "energy_above_hull_meV_per_atom": 0, "magnetic_order": "none"}, "notes_on_the_results": {"notes": ["The plasma frequency is 4.15 eV along a, 2.96 along b and 2.45 along c, with a root mean square of 3.26. On their own k-mesh, these sums have 0.26 states per eV and atom at the Fermi level.", "The resistivity times λ is 16.0 × 10⁻¹⁶ Ω m² along a, 28.2 along b and 41.7 along c, with a harmonic mean of 24.6."]}, "run_times": {"this_property": ["r²SCAN single point with band energies, 21 runs (24 atoms, 120 k-points): from 26 s (bands at 42 k-points) to 3.2 min (bands at 528 k-points) on 16 vCPUs, summing to 28 min.", "BoltzTraP2, band interpolation and Boltzmann transport, 5 runs (24 atoms): from 2 s (5 bands, 42 irreducible k-points) to 13 s (6 bands, 1,584 irreducible k-points) on 4 vCPUs (AMD EPYC), summing to 25 s.", "BoltzTraP2, band interpolation and Boltzmann transport (24 atoms, 6 bands, 4,216 irreducible k-points): 52 s on 32 vCPUs (Intel Xeon).", "Together these used 7.8 vCPU-hours."]}}